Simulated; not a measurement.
{"formula": "HoRuGa3", "space_group": "Pm-3m", "property": "plasma frequency and Fermi velocity", "method": {"name": "r²SCAN", "program": "Our DFT code and BoltzTraP2 26.3.1", "known_error": "In our tests on 28 metals, its plasma frequencies missed the measured ones by 13% in the median and were mostly too high, most of all in the magnets Fe and FeSn, at 1.7 and 2.6 times the measured."}, "notes": ["BoltzTraP2 interpolated the bands from 110 irreducible k-points. The sums over the Fermi surface are at 300 K, without spin–orbit coupling. The plasma frequency is Drude's, unscreened. All electrons are taken to have one mean free path λ, which isn't calculated. Correlations that make electrons heavier are left out.", "The remaining notes are on the crystal's structure and ground state.", "Ho is calculated as trivalent, with its 4f electrons held in the core, so their moment and levels are left out. Its PAW file is pslibrary's, regenerated with an added f projector that was set by agreement with VASP."], "values": {"plasma_frequency_eV": 3.58, "rms_fermi_velocity_1e5_m_per_s": 5.03, "resistivity_times_mean_free_path_1e-16_ohm_m2": 20.7}, "structure": {"cell": {"a": 6.358}, "sites": [["Ho", "3c", 0, 0.5, 0.5], ["Ru", "3d", 0.5, 0, 0], ["Ga", "1b", 0.5, 0.5, 0.5], ["Ga", "8g", 0.2107, 0.2107, 0.2107]], "relaxed_in": "r²SCAN", "starting_structure": "a calculated one from the Materials Project"}, "ground_state": {"method": "r²SCAN", "program": "our DFT code", "energy_above_hull_meV_per_atom": 0, "magnetic_order_without_4f_moments": "none"}, "notes_on_the_results": {"notes": ["On their own k-mesh, these sums have 0.33 states per eV and atom at the Fermi level."]}, "run_times": {"this_property": ["Our DFT code, r²SCAN single point with band energies (15 atoms, 256 k-points, bands at 28 k-points): 26 s on 4 vCPUs (AMD EPYC).", "Our DFT code, r²SCAN single point with band energies, 4 runs (15 atoms, 256 k-points): from 15 s (bands at 110 k-points) to 23 s (bands at 320 k-points) on 16 vCPUs (AMD EPYC), summing to 72 s.", "BoltzTraP2, band interpolation and Boltzmann transport, 3 runs (15 atoms, 6 bands): from 3 s (28 irreducible k-points) to 3 s (110 irreducible k-points) on 4 vCPUs (AMD EPYC), summing to 9 s.", "Together these used 22 vCPU-minutes."]}}